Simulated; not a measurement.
{"formula": "Cs2KZrCl6", "space_group": "Fm-3m", "property": "band gap", "method": {"name": "HSE06, without phonons or spin–orbit coupling", "program": "dft", "known_error": "We have no test on such magnets, and in our tests on 44 magnetic insulators of 3d metals HSE06 missed the measured gap by 0.7 eV on average."}, "notes": ["The least direct gap is taken within one spin.", "HSE06's band edges were sought on its k-mesh, at points where the ground state's bands lie at or near their edges, and where its own levels pointed to a narrower gap. So a place that symmetry doesn't fix is usually taken from those bands, and is only rough.", "Coordinates of k are in the reciprocal axes of the conventional cell.", "The remaining notes are on the crystal's structure and ground state.", "r²SCAN+rVV10 can choose the wrong magnetic order, or give one to a crystal that really has none."], "caution": "The crystal's structure or ground state is in some doubt; see the notes after the results.", "structure": {"cell": {"a": 10.911}, "sites": [["Cs", "8c", 0.25, 0.25, 0.25], ["K", "4a", 0, 0, 0], ["Zr", "4b", 0.5, 0.5, 0.5], ["Cl", "24e", 0.2675, 0, 0]], "relaxed_in": "r²SCAN+rVV10", "starting_structure": "a calculated one from the Alexandria database"}, "values": {"band_gap_eV": 1.48, "gap_type": "indirect", "valence_top_at": "near k = (0.9, 0.52, 0.05)", "conduction_bottom_at": "Γ", "least_direct_gap_eV": 1.66, "least_direct_gap_at": "X", "sizes_of_the_largest_moments_within_atomic_spheres_μB": {"Zr": 0.56}}, "ground_state": {"method": "r²SCAN+rVV10", "program": "dft", "energy_above_hull_meV_per_atom": 42, "band_gap_eV": 0.45, "magnetic_order": "ferromagnetic", "kind_of_order_is_decided_in_this_method": false}, "notes_on_the_results": {"notes": ["Both edges belong to the majority spin.", "The remaining notes are on the crystal's structure and ground state.", "The magnetic order is undecided, since the lowest states are too close to rank with confidence. The spins lie 7.6 Å or more apart and hardly couple, so they would be paramagnetic at all but the lowest temperatures.", "A distortion to a lower symmetry strains the crystal by up to 2.4% and shifts atoms by up to 0.06 Å, which is averaged out in the structure that is given."]}, "run_times": {"this_property": ["HSE06 single point with band energies (10 atoms, 3×3×3 k-mesh, bands at 5 k-points, spin-polarised): 42 s on 16 vCPUs (Intel Xeon)."]}}